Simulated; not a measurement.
{"series": "On ZnF₂(110) with one added ZnF₂ unit, a compound of Si hands one Cl to one Zn atom, and leaves with one of the surface's halogen atoms", "what_changes": "the ligands that stay", "about": "These values are gathered from the members' own records, and the series may have further members that aren't given here. A pair of members is compared in the methods that have both. The methods disagree on it if two put it in opposite orders, each by more than any stated margin, and it's otherwise too close to tell if one is within that margin. Signs are counted likewise. A percentage is null where the mean size is within the margin. Agreement between methods doesn't show that they're right.", "quantities": [{"quantity": "the barrier from the lowest earlier minimum on the surface to the saddle, in eV", "methods_and_checks": ["A model of a step in thermal atomic layer etching. Materials and reagents are varied systematically, so this pair needn't be a known or workable etch. A star marks what is bound to the surface. Each gas is the one written molecule, though some would condense or form dimers, as those of Al and Ga do strongly. Plane-wave PAW DFT on slabs in the DFT code, with no zero-point terms. A learned potential proposed the structures, r²SCAN+rVV10 converged them, and any other method is a single point on those. This sort missed our check against the temperatures at which chlorosilanes begin to exchange Cl for F on fluoride powders, which tests only an order. Over 14 cases, the path's highest point over the free reagent in r²SCAN+rVV10 put 16 of 22 like pairs (73%) in the measured order, where the mark was 75% and chance gives 50%. No other reagent or sort of surface was tested. Si(CH₃)₄, which doesn't react, lay above SiCl₄ on 5 of the 5 fluorides that have both values, where the mark was 5 of 6. No single step's measured barrier was found. RPBE has no dispersion term, so can put a state that dispersion binds, as it does a large adsorbed molecule, far too high. The methods' agreement is therefore also counted without it. A search with twice the effort and another seed led DFT to a highest saddle or a product over 0.1 eV lower in 8 of 28 repeated cases (by up to 1.19 eV), and to another sort of outcome in 3. On bare oxides alone, it found a lower one in 4 of 7. "], "members": [{"member": "SiCl₂(CH₃)₂", "note": "F* + SiCl₂(CH₃)₂ → Cl* + SiFCl(CH₃)₂. Si goes to a bridging F of the same Zn atom. In r²SCAN+rVV10 this path's own products lie 0.4 eV above the saddle. Its own record lists a doubt.", "r²SCAN+rVV10": 0.17, "HSE06-D3(BJ)": 0.24, "rev-vdW-DF2": 0.24, "RPBE": 0.75, "ωB97M-V": 0.18}, {"member": "SiCl₄", "note": "F* + SiCl₄ → Cl* + SiFCl₃. Si goes to a bridging F of the same Zn atom. Another pose relaxed to a reacted state, so there may be an easier way. In r²SCAN+rVV10 this path's own products lie 0.1 eV above the saddle. Its own record lists a doubt.", "r²SCAN+rVV10": 0.17, "HSE06-D3(BJ)": 0.14, "rev-vdW-DF2": 0.11, "RPBE": 0.03, "ωB97M-V": 0.12}, {"member": "SiHCl(CH₃)₂", "note": "F* + SiHCl(CH₃)₂ → Cl* + SiHF(CH₃)₂. Si goes to a bridging F of the same Zn atom. In r²SCAN+rVV10 this path's own products lie 0.4 eV above the saddle. Its own record lists a doubt.", "r²SCAN+rVV10": 0.32, "HSE06-D3(BJ)": 0.35, "rev-vdW-DF2": 0.38, "RPBE": 0.78, "ωB97M-V": 0.32}], "agreement": {"margin": 0.03, "all methods but RPBE": {"on_each_member's_sign": {"agree": 3, "disagree": 0}, "on_each_pair's_order": {"agree": 2, "disagree": 0, "too_close_to_tell": 1}}, "all methods": {"on_each_member's_sign": {"agree": 2, "disagree": 0, "too_close_to_tell": 1}, "on_each_pair's_order": {"agree": 1, "disagree": 0, "too_close_to_tell": 2}}, "HSE06-D3(BJ) against r²SCAN+rVV10": {"on_each_member's_sign": {"agree": 3, "disagree": 0}, "on_each_pair's_order": {"agree": 2, "disagree": 0, "too_close_to_tell": 1}, "mean_difference": 0.0233, "mean_absolute_difference_as_percent_of_the_mean_size": 19.7, "mean_absolute_difference_in_changes_between_members_as_percent_of_their_mean_size": 66.7}, "rev-vdW-DF2 against r²SCAN+rVV10": {"on_each_member's_sign": {"agree": 3, "disagree": 0}, "on_each_pair's_order": {"agree": 2, "disagree": 0, "too_close_to_tell": 1}, "mean_difference": 0.0233, "mean_absolute_difference_as_percent_of_the_mean_size": 28.8, "mean_absolute_difference_in_changes_between_members_as_percent_of_their_mean_size": 86.7}, "ωB97M-V against r²SCAN+rVV10": {"on_each_member's_sign": {"agree": 3, "disagree": 0}, "on_each_pair's_order": {"agree": 2, "disagree": 0, "too_close_to_tell": 1}, "mean_difference": -0.0133, "mean_absolute_difference_as_percent_of_the_mean_size": 9.1, "mean_absolute_difference_in_changes_between_members_as_percent_of_their_mean_size": 40.0}, "RPBE against r²SCAN+rVV10": {"on_each_member's_sign": {"agree": 2, "disagree": 0, "too_close_to_tell": 1}, "on_each_pair's_order": {"agree": 1, "disagree": 0, "too_close_to_tell": 2}, "mean_difference": 0.3, "mean_absolute_difference_as_percent_of_the_mean_size": 178.8, "mean_absolute_difference_in_changes_between_members_as_percent_of_their_mean_size": 480.0}}}, {"quantity": "the saddle's energy from the gas, in eV", "methods_and_checks": ["A model of a step in thermal atomic layer etching. Materials and reagents are varied systematically, so this pair needn't be a known or workable etch. A star marks what is bound to the surface. Each gas is the one written molecule, though some would condense or form dimers, as those of Al and Ga do strongly. Plane-wave PAW DFT on slabs in the DFT code, with no zero-point terms. A learned potential proposed the structures, r²SCAN+rVV10 converged them, and any other method is a single point on those. This sort missed our check against the temperatures at which chlorosilanes begin to exchange Cl for F on fluoride powders, which tests only an order. Over 14 cases, the path's highest point over the free reagent in r²SCAN+rVV10 put 16 of 22 like pairs (73%) in the measured order, where the mark was 75% and chance gives 50%. No other reagent or sort of surface was tested. Si(CH₃)₄, which doesn't react, lay above SiCl₄ on 5 of the 5 fluorides that have both values, where the mark was 5 of 6. No single step's measured barrier was found. RPBE has no dispersion term, so can put a state that dispersion binds, as it does a large adsorbed molecule, far too high. The methods' agreement is therefore also counted without it. A search with twice the effort and another seed led DFT to a highest saddle or a product over 0.1 eV lower in 8 of 28 repeated cases (by up to 1.19 eV), and to another sort of outcome in 3. On bare oxides alone, it found a lower one in 4 of 7. "], "members": [{"member": "SiCl₂(CH₃)₂", "note": "F* + SiCl₂(CH₃)₂ → Cl* + SiFCl(CH₃)₂. Si goes to a bridging F of the same Zn atom. In r²SCAN+rVV10 this path's own products lie 0.4 eV above the saddle. Its own record lists a doubt.", "r²SCAN+rVV10": -0.88, "HSE06-D3(BJ)": -0.79, "rev-vdW-DF2": -0.7, "RPBE": 0.33, "ωB97M-V": -0.82}, {"member": "SiCl₄", "note": "F* + SiCl₄ → Cl* + SiFCl₃. Si goes to a bridging F of the same Zn atom. Another pose relaxed to a reacted state, so there may be an easier way. In r²SCAN+rVV10 this path's own products lie 0.1 eV above the saddle. Its own record lists a doubt.", "r²SCAN+rVV10": -0.64, "HSE06-D3(BJ)": -0.6, "rev-vdW-DF2": -0.48, "RPBE": 0.42, "ωB97M-V": -0.61}, {"member": "SiHCl(CH₃)₂", "note": "F* + SiHCl(CH₃)₂ → Cl* + SiHF(CH₃)₂. Si goes to a bridging F of the same Zn atom. In r²SCAN+rVV10 this path's own products lie 0.4 eV above the saddle. Its own record lists a doubt.", "r²SCAN+rVV10": -0.76, "HSE06-D3(BJ)": -0.71, "rev-vdW-DF2": -0.6, "RPBE": 0.34, "ωB97M-V": -0.71}], "agreement": {"margin": 0.03, "all methods but RPBE": {"on_each_member's_sign": {"agree": 3, "disagree": 0}, "on_each_pair's_order": {"agree": 3, "disagree": 0}}, "all methods": {"on_each_member's_sign": {"agree": 0, "disagree": 3}, "on_each_pair's_order": {"agree": 2, "disagree": 0, "too_close_to_tell": 1}}, "HSE06-D3(BJ) against r²SCAN+rVV10": {"on_each_member's_sign": {"agree": 3, "disagree": 0}, "on_each_pair's_order": {"agree": 3, "disagree": 0}, "mean_difference": 0.06, "mean_absolute_difference_as_percent_of_the_mean_size": 7.9, "mean_absolute_difference_in_changes_between_members_as_percent_of_their_mean_size": 20.8}, "rev-vdW-DF2 against r²SCAN+rVV10": {"on_each_member's_sign": {"agree": 3, "disagree": 0}, "on_each_pair's_order": {"agree": 3, "disagree": 0}, "mean_difference": 0.167, "mean_absolute_difference_as_percent_of_the_mean_size": 21.9, "mean_absolute_difference_in_changes_between_members_as_percent_of_their_mean_size": 8.3}, "ωB97M-V against r²SCAN+rVV10": {"on_each_member's_sign": {"agree": 3, "disagree": 0}, "on_each_pair's_order": {"agree": 3, "disagree": 0}, "mean_difference": 0.0467, "mean_absolute_difference_as_percent_of_the_mean_size": 6.1, "mean_absolute_difference_in_changes_between_members_as_percent_of_their_mean_size": 12.5}, "RPBE against r²SCAN+rVV10": {"on_each_member's_sign": {"agree": 0, "disagree": 3}, "on_each_pair's_order": {"agree": 2, "disagree": 0, "too_close_to_tell": 1}, "mean_difference": 1.12, "mean_absolute_difference_as_percent_of_the_mean_size": 147.8, "mean_absolute_difference_in_changes_between_members_as_percent_of_their_mean_size": 62.5}}}, {"quantity": "the adsorption energy, in eV", "methods_and_checks": ["A model of a step in thermal atomic layer etching. Materials and reagents are varied systematically, so this pair needn't be a known or workable etch. A star marks what is bound to the surface. Each gas is the one written molecule, though some would condense or form dimers, as those of Al and Ga do strongly. Plane-wave PAW DFT on slabs in the DFT code, with no zero-point terms. A learned potential proposed the structures, r²SCAN+rVV10 converged them, and any other method is a single point on those. This sort missed our check against the temperatures at which chlorosilanes begin to exchange Cl for F on fluoride powders, which tests only an order. Over 14 cases, the path's highest point over the free reagent in r²SCAN+rVV10 put 16 of 22 like pairs (73%) in the measured order, where the mark was 75% and chance gives 50%. No other reagent or sort of surface was tested. Si(CH₃)₄, which doesn't react, lay above SiCl₄ on 5 of the 5 fluorides that have both values, where the mark was 5 of 6. No single step's measured barrier was found. RPBE has no dispersion term, so can put a state that dispersion binds, as it does a large adsorbed molecule, far too high. The methods' agreement is therefore also counted without it. A search with twice the effort and another seed led DFT to a highest saddle or a product over 0.1 eV lower in 8 of 28 repeated cases (by up to 1.19 eV), and to another sort of outcome in 3. On bare oxides alone, it found a lower one in 4 of 7. "], "members": [{"member": "SiCl₂(CH₃)₂", "note": "F* + SiCl₂(CH₃)₂ → Cl* + SiFCl(CH₃)₂. Its own record lists a doubt.", "r²SCAN+rVV10": -1.05, "HSE06-D3(BJ)": -1.03, "rev-vdW-DF2": -0.94, "RPBE": -0.42, "ωB97M-V": -1.0}, {"member": "SiCl₄", "note": "F* + SiCl₄ → Cl* + SiFCl₃. Its own record lists a doubt.", "r²SCAN+rVV10": -0.81, "HSE06-D3(BJ)": -0.74, "rev-vdW-DF2": -0.59, "RPBE": 0.39, "ωB97M-V": -0.73}, {"member": "SiHCl(CH₃)₂", "note": "F* + SiHCl(CH₃)₂ → Cl* + SiHF(CH₃)₂. Its own record lists a doubt.", "r²SCAN+rVV10": -1.08, "HSE06-D3(BJ)": -1.06, "rev-vdW-DF2": -0.98, "RPBE": -0.45, "ωB97M-V": -1.03}], "agreement": {"margin": 0.03, "all methods but RPBE": {"on_each_member's_sign": {"agree": 3, "disagree": 0}, "on_each_pair's_order": {"agree": 2, "disagree": 0, "too_close_to_tell": 1}}, "all methods": {"on_each_member's_sign": {"agree": 2, "disagree": 1}, "on_each_pair's_order": {"agree": 2, "disagree": 0, "too_close_to_tell": 1}}, "HSE06-D3(BJ) against r²SCAN+rVV10": {"on_each_member's_sign": {"agree": 3, "disagree": 0}, "on_each_pair's_order": {"agree": 2, "disagree": 0, "too_close_to_tell": 1}, "mean_difference": 0.0367, "mean_absolute_difference_as_percent_of_the_mean_size": 3.7, "mean_absolute_difference_in_changes_between_members_as_percent_of_their_mean_size": 18.5}, "rev-vdW-DF2 against r²SCAN+rVV10": {"on_each_member's_sign": {"agree": 3, "disagree": 0}, "on_each_pair's_order": {"agree": 2, "disagree": 0, "too_close_to_tell": 1}, "mean_difference": 0.143, "mean_absolute_difference_as_percent_of_the_mean_size": 14.6, "mean_absolute_difference_in_changes_between_members_as_percent_of_their_mean_size": 44.4}, "ωB97M-V against r²SCAN+rVV10": {"on_each_member's_sign": {"agree": 3, "disagree": 0}, "on_each_pair's_order": {"agree": 2, "disagree": 0, "too_close_to_tell": 1}, "mean_difference": 0.06, "mean_absolute_difference_as_percent_of_the_mean_size": 6.1, "mean_absolute_difference_in_changes_between_members_as_percent_of_their_mean_size": 11.1}, "RPBE against r²SCAN+rVV10": {"on_each_member's_sign": {"agree": 2, "disagree": 1}, "on_each_pair's_order": {"agree": 2, "disagree": 0, "too_close_to_tell": 1}, "mean_difference": 0.82, "mean_absolute_difference_as_percent_of_the_mean_size": 83.7, "mean_absolute_difference_in_changes_between_members_as_percent_of_their_mean_size": 211.1}}}, {"quantity": "the reaction energy, in eV", "methods_and_checks": ["A model of a step in thermal atomic layer etching. Materials and reagents are varied systematically, so this pair needn't be a known or workable etch. A star marks what is bound to the surface. Each gas is the one written molecule, though some would condense or form dimers, as those of Al and Ga do strongly. Plane-wave PAW DFT on slabs in the DFT code, with no zero-point terms. A learned potential proposed the structures, r²SCAN+rVV10 converged them, and any other method is a single point on those. This sort missed our check against the temperatures at which chlorosilanes begin to exchange Cl for F on fluoride powders, which tests only an order. Over 14 cases, the path's highest point over the free reagent in r²SCAN+rVV10 put 16 of 22 like pairs (73%) in the measured order, where the mark was 75% and chance gives 50%. No other reagent or sort of surface was tested. Si(CH₃)₄, which doesn't react, lay above SiCl₄ on 5 of the 5 fluorides that have both values, where the mark was 5 of 6. No single step's measured barrier was found. RPBE has no dispersion term, so can put a state that dispersion binds, as it does a large adsorbed molecule, far too high. The methods' agreement is therefore also counted without it. A search with twice the effort and another seed led DFT to a highest saddle or a product over 0.1 eV lower in 8 of 28 repeated cases (by up to 1.19 eV), and to another sort of outcome in 3. On bare oxides alone, it found a lower one in 4 of 7. "], "members": [{"member": "SiCl₂(CH₃)₂", "note": "F* + SiCl₂(CH₃)₂ → Cl* + SiFCl(CH₃)₂. The surface after is in the lowest form that was found with the ligand on that atom, and not the path's own. r²SCAN+rVV10 chose that product, and in RPBE the path's own is lower. Its own record lists a doubt.", "r²SCAN+rVV10": -0.88, "rev-vdW-DF2": -0.86, "RPBE": -0.74, "HSE06-D3(BJ)": -0.9, "ωB97M-V": -0.88}, {"member": "SiCl₄", "note": "F* + SiCl₄ → Cl* + SiFCl₃. The surface after is in the lowest form that was found with the ligand on that atom, and not the path's own. r²SCAN+rVV10 chose that product, and in RPBE the path's own is lower. Its own record lists a doubt.", "r²SCAN+rVV10": -0.95, "rev-vdW-DF2": -0.91, "RPBE": -0.79, "HSE06-D3(BJ)": -0.96, "ωB97M-V": -0.95}, {"member": "SiHCl(CH₃)₂", "note": "F* + SiHCl(CH₃)₂ → Cl* + SiHF(CH₃)₂. The surface after is in the lowest form that was found with the ligand on that atom, and not the path's own. r²SCAN+rVV10 chose that product, and in RPBE the path's own is lower. Its own record lists a doubt.", "r²SCAN+rVV10": -0.8, "rev-vdW-DF2": -0.79, "RPBE": -0.66, "HSE06-D3(BJ)": -0.83, "ωB97M-V": -0.8}], "agreement": {"margin": 0.03, "all methods but RPBE": {"on_each_member's_sign": {"agree": 3, "disagree": 0}, "on_each_pair's_order": {"agree": 3, "disagree": 0}}, "all methods": {"on_each_member's_sign": {"agree": 3, "disagree": 0}, "on_each_pair's_order": {"agree": 3, "disagree": 0}}, "rev-vdW-DF2 against r²SCAN+rVV10": {"on_each_member's_sign": {"agree": 3, "disagree": 0}, "on_each_pair's_order": {"agree": 3, "disagree": 0}, "mean_difference": 0.0233, "mean_absolute_difference_as_percent_of_the_mean_size": 2.7, "mean_absolute_difference_in_changes_between_members_as_percent_of_their_mean_size": 20.0}, "HSE06-D3(BJ) against r²SCAN+rVV10": {"on_each_member's_sign": {"agree": 3, "disagree": 0}, "on_each_pair's_order": {"agree": 3, "disagree": 0}, "mean_difference": -0.02, "mean_absolute_difference_as_percent_of_the_mean_size": 2.3, "mean_absolute_difference_in_changes_between_members_as_percent_of_their_mean_size": 13.3}, "ωB97M-V against r²SCAN+rVV10": {"on_each_member's_sign": {"agree": 3, "disagree": 0}, "on_each_pair's_order": {"agree": 3, "disagree": 0}, "mean_difference": 0.0, "mean_absolute_difference_as_percent_of_the_mean_size": 0.0, "mean_absolute_difference_in_changes_between_members_as_percent_of_their_mean_size": 0.0}, "RPBE against r²SCAN+rVV10": {"on_each_member's_sign": {"agree": 3, "disagree": 0}, "on_each_pair's_order": {"agree": 3, "disagree": 0}, "mean_difference": 0.147, "mean_absolute_difference_as_percent_of_the_mean_size": 16.7, "mean_absolute_difference_in_changes_between_members_as_percent_of_their_mean_size": 13.3}}}]}